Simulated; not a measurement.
{"formula": "Mg4PtAg3", "space_group": "P4/mmm", "property": "electric field gradients and quadrupole couplings", "method": {"name": "r²SCAN", "program": "dft", "known_error": "In our tests on 74 crystals, 83 quadrupole couplings of various elements lay typically 10% from the measured ones, and within 25% four times in five, though small ones can be far off."}, "notes": ["Spin–orbit coupling is left out, which can move the gradients at and beside Pt. In our tests it moved some heavy elements' by next to nothing, and Bi's in Bi₂Se₃ by over half."], "caution": "Some of these results are doubtful; see the notes after them.", "values": {"sites": null}, "structure": {"cell": {"a": 4.594, "c": 6.562}, "sites": [["Mg", "4i", 0, 0.5, 0.2394], ["Pt", "1a", 0, 0, 0], ["Ag", "1b", 0, 0, 0.5], ["Ag", "1c", 0.5, 0.5, 0], ["Ag", "1d", 0.5, 0.5, 0.5]], "relaxed_in": "r²SCAN", "starting_structure": "a calculated one from the Alexandria database"}, "ground_state": {"method": "r²SCAN", "program": "dft", "energy_above_hull_meV_per_atom": 5, "magnetic_order": "none"}, "notes_on_the_results": {"notes": ["The gradients are for atoms at rest. Vzz is the tensor's principal value of largest size, in 10²¹ V/m², and η its asymmetry. A site's number counts its element's sites in the structure's order. None is given as a value, since a gradient at Pt didn't settle.", "The gradient at Pt didn't settle, since its Vzz of about −0.37 changes by 0.29 on a coarser mesh of k-points.", "Vzz at other sites: Mg −0.47 (with η = 0.82, so of unsure sign), Ag1 −1.66, Ag2 +2.19, Ag3 +0.19. Vzz at Ag3 is unsure, since it changes much with the k-points.", "At another element's site that isn't called unsure, a coarser mesh of k-points may change the gradient by up to a quarter, or by 0.04 × 10²¹ V/m² where it is small."]}, "run_times": {"this_property": ["r²SCAN single point with electric field gradients (8 atoms, 2,916 k-points, 800 eV cutoff): 23 s on 16 vCPUs (AMD EPYC).", "r²SCAN single point with electric field gradients (8 atoms, 1,372 k-points, 800 eV cutoff): 51 s on 4 vCPUs (AMD EPYC).", "Together these used 9.5 vCPU-minutes."]}}